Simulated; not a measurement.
{"formula": "Ba4AuN", "space_group": "Cmcm", "property": "relaxed structure and formation energy", "method": {"name": "r²SCAN", "program": "dft", "known_error": "On alloys and other crystals with few anions or none in our tests, it missed measured formation enthalpies by 0.05 eV per atom and volumes by 1.5% on average. Its competing phases and elements may have used any of our builds. Put on one zero, their energies agreed within 0.13 meV per atom in nine of ten, but about one magnetic run in fifty ended in another state."}, "notes": ["A learned potential took the relaxation's first steps, and DFT finished it. No distortion of lower symmetry was looked for, except any that an order of spins or orbitals brings, so the crystal may be unstable against one.", "The values with spin–orbit coupling rest on a further run, with no atom moved. All the others leave it out.", "The hull is built from a list of measured and predicted phases of these elements, in the same method. Most of those were relaxed by a learned potential and then loosely by DFT, which in a few left the potential's cell as it was.", "In our tests the cohesive energies of 22 transition metals missed by 0.4 eV per atom on average, and a compound carries its elements' errors in proportion.", "The states at the Fermi level are averaged over about 0.1 eV.", "A label such as Ba1 counts that element's sites, in the structure's order.", "The formation energy is relative to bcc Ba, fcc Au and N₂ molecules.", "Our list of phases has no other structure of this formula, so none was compared."], "structure": {"cell": {"a": 10.462, "b": 8.579, "c": 11.261}, "sites": [["Ba", "8f", 0, 0.2166, 0.0599], ["Ba", "8g", 0.1901, 0.5417, 0.25], ["Au", "4c", 0, 0.8833, 0.25], ["N", "4c", 0, 0.3668, 0.25]], "relaxed_in": "r²SCAN", "before_relaxation": {"source": "a calculated one from the Alexandria database", "space_group": "Cmcm", "cell": {"a": 10.555, "b": 8.843, "c": 11.205}, "sites": [["Ba", "8f", 0, 0.2176, 0.0566], ["Ba", "8g", 0.1916, 0.5376, 0.25], ["Au", "4c", 0, 0.8847, 0.25], ["N", "4c", 0, 0.367, 0.25]]}}, "values": {"formation_energy_eV_per_atom": -0.546, "energy_above_hull_meV_per_atom": 29, "cohesive_energy_eV_per_atom": 3.27, "band_gap_eV": 0.0, "states_at_fermi_level_per_eV_per_atom": 0.58, "unenhanced_sommerfeld_coefficient_mJ_per_K2_per_mol_of_atoms": 1.37, "density_g_per_cm3": 5.0, "volume_Å3_per_atom": 42.11, "magnetic_order": "none", "formation_energy_with_spin_orbit_eV_per_atom": -0.542, "band_gap_with_spin_orbit_eV": 0.0, "states_at_fermi_level_with_spin_orbit_per_eV_per_atom": 0.63, "dimensions_of_bonding": 3, "is_polar": false, "nearest_neighbours_Å": {"Ba–N": 2.49, "Ba–Au": 3.52}, "neighbours": {"Ba1": "1 N at 2.50 Å and 2 Au at 3.57 and 3.59 Å", "Ba2": "1 N at 2.49 Å and 2 Au at 3.52 and 3.54 Å", "Au": "8 Ba at 3.52 to 3.59 Å [triangular dodecahedron]", "N": "4 Ba (2 at 2.49 and 2 at 2.50 Å) [NBa₄ tetrahedron, angles 106 to 118°]"}, "shortest_distances_of_other_pairs_Å": {"Ba–Ba": 3.95}, "lowest_mixture_of_other_formulas": [{"formula": "Ba2Au", "space_group": "Fd-3m", "share_of_atoms": 0.5, "formation_energy_eV_per_atom": -0.562, "structure_is_from": "Alexandria"}, {"formula": "Ba2N", "space_group": "R-3m", "share_of_atoms": 0.5, "formation_energy_eV_per_atom": -0.59, "structure_is_from": "the Materials Project"}], "energy_above_that_mixture_meV_per_atom": 29}, "notes_on_the_results": {"notes": ["No moments survive from a start with parallel spins."]}, "run_times": {"relaxation_and_ground_state": ["The learned potential PET-MAD, first guess at the structure, which DFT may not use (12 atoms): 14 s on 4 vCPUs (AMD EPYC).", "r²SCAN single point, 3 runs (12 atoms): from 18 s (72 k-points, light settings) to 43 s (32 k-points, spin-polarised) on 4 vCPUs (AMD EPYC), summing to 97 s.", "r²SCAN relaxation, 2 runs (12 atoms): 22 s (192 k-points, 4 steps) and 23 s (96 k-points, 7 steps) on 16 vCPUs (AMD EPYC).", "r²SCAN single point with band energies (12 atoms, 96 k-points, bands at 109 k-points): 15 s on 16 vCPUs (AMD EPYC).", "r²SCAN single point with density of states (12 atoms, 63 k-points, 504-point k-mesh for the density of states): 21 s on 16 vCPUs (AMD EPYC).", "r²SCAN+SOC single point with density of states (12 atoms, 63 k-points, 504-point k-mesh for the density of states): 69 s on 16 vCPUs (AMD EPYC).", "Together these used 47 vCPU-minutes."]}}